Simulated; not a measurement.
{"formula": "Na2Te2O5", "space_group": "C2/c", "property": "doping limits", "method": {"name": "r²SCAN supercells of the charged native defects, at one k-point, corrected for their size, and set against HSE06's band edges", "program": "VASP 6.6.1, with our DFT code for the band edges and the permittivity, and pydefect 0.10.1 for the correction", "known_error": "Where two crystals' limits differed by 0.75 eV or more, the one with the lower value had reached the higher measured carrier density in 26 of 26 p-type pairs, mostly against three oxides, and 36 of 47 n-type ones, and in wide gaps the limits can be too hopeful by 0.7 eV or more."}, "notes": ["The limits are from vacancies of Na, Te and O; interstitial Na, Te and O; the antisites O on Na, O on Te, Na on O, Te on O, Te on Na and Na on Te. Of the sites of O, only three were calculated. Net charges are in brackets, with any spin. With its electrons paired, each is taken at its usual charges, or, if it has none, at growing charges of both signs, up to one that is too great for it, and beyond 4 only as far as its ions' full charges lead. Unpaired electrons are tried where one of those states has a level for them. A listed state needn't be the defect's stable one anywhere in the gap, and at a high charge may include carriers that the host traps beside it. The supercell has 72 atoms, and its images lie 9.8 Å apart. There, at one mean-value k-point, away from Γ, VASP relaxed 144 defect structures with PBEsol, and then, with r²SCAN, each defect's best at each charge that it held. A relaxation stops, often at its first step in the second functional, once it is predicted to gain under 4 meV more in the first or 8 meV in the second, and that gain is counted. One that runs out of steps may have up to 50 meV left. The size correction (after Kumagai and Oba) uses a static permittivity of 6 to 40 by axis.", "A limit is the Fermi level at which the first of these native defects costs nothing, and says nothing of whether a dopant dissolves or is shallow.", "The remaining notes are on the crystal's structure and ground state.", "The gap in r²SCAN is typically 20 to 30% too narrow, by our tests."], "caution": "Some of these results are doubtful; see the notes after them.", "structure": {"cell": {"a": 23.513, "b": 4.894, "c": 9.741, "beta": 102.63}, "sites": [["Na", "8f", 0.0511, 0.0174, 0.4111], ["Na", "8f", 0.1709, 0.0068, 0.706], ["Te", "8f", 0.06, 0.4954, 0.1779], ["Te", "8f", 0.1896, 0.4114, 0.4537], ["O", "8f", 0.046, 0.47, 0.861], ["O", "8f", 0.0523, 0.1194, 0.1549], ["O", "8f", 0.1459, 0.4958, 0.248], ["O", "8f", 0.1475, 0.0989, 0.4621], ["O", "8f", 0.2469, 0.252, 0.3654]], "relaxed_in": "r²SCAN", "starting_structure": "a measured one from the Crystallography Open Database"}, "values": {"host_band_gap_eV": 4.09, "p_type_limit_above_valence_band_eV": 0.88, "n_type_limit_below_conduction_band_eV": 1.37, "growth_for_these_limits": "the best for each doping"}, "ground_state": {"method": "r²SCAN", "program": "our DFT code", "energy_above_hull_meV_per_atom": 0, "magnetic_order": "none"}, "notes_on_the_results": {"notes": ["Aligned by the mean electrostatic potential, HSE06's valence-band top lies 0.48 eV below r²SCAN's, and its conduction-band bottom 0.26 eV above r²SCAN's, whose gap is 3.35 eV with the supercell's settings. These values leave out spin–orbit coupling, which narrows the ground state's gap by 0.04 eV. The chemical potentials are bounded by the crystal's competing phases, calculated in our DFT code with r²SCAN at 0 K, and by O₂ at 1000 K and 1 bar, with free energies from CODATA and the NIST-JANAF tables. Any lower form of its own formula is ignored.", "p-type limit: 0.88 eV, counted from the valence-band top into the gap. With the Fermi level there, the O vacancy (2+) costs nothing. This is in the growth that favours p-type doping most, with chemical potentials, counted from the elements at 0 K, of −2.66 eV for Na, −0.97 eV for Te and −1.16 eV for O, in equilibrium with solid Na₂TeO₃ from the Materials Project and solid NaTeO₃ (structure by analogy). The limit depends on how stable solid NaTeO₃ really is, for which only a predicted structure was used.", "In that growth, with the Fermi level at the valence-band top, the formation energies, in the order in which the donors would pin it, are −1.76 eV for the O vacancy (2+), −2.21 eV for Te on Na (3+), −1.70 eV for Na on O (3+), −0.39 eV for interstitial Na (+), −0.74 eV for interstitial Te (4+), −0.34 eV for Te on Na (2+, spin 1/2), −0.60 eV for Te on O (4+), −0.71 eV for Te on O (6+), −0.29 eV for Te on O (5+, spin 1/2), 0.21 eV for Na on O (2+, spin 1/2), 0.44 eV for Te on O (3+, spin 1/2), 0.16 eV for the O vacancy (+, spin 1/2), 0.72 eV for interstitial Te (3+, spin 1/2), 1.10 eV for Te on O (2+), 4.01 eV for O on Te (4+), 3.47 eV for O on Te (3+, spin 1/2), 4.07 eV for O on Na (3+), 1.51 eV for Na on O (+), 3.40 eV for O on Na (2+, spin 1/2), 5.57 eV for O on Te (2+), 3.02 eV for O on Na (+), 3.10 eV for Te on O (+, spin 1/2) and 4.36 eV for O on Te (+, spin 1/2). Where a defect costs more at a greater charge, by these energies it never takes that charge with the Fermi level in the gap. For interstitial Te (6+), a lower form of O on Te (4+) and a lower form of Te on O (6+) there is only a rough estimate from PBEsol, by which each would pin the Fermi level later. Around the O vacancy (2+), its 2 nearest Te (at first 1.91 to 2.20 Å away) move by up to 0.6 Å outwards and 0.1 Å inwards.", "n-type limit: 1.37 eV, counted from the conduction-band bottom into the gap. With the Fermi level there, the Na vacancy (−) costs nothing. This is in the growth that favours n-type doping most, with chemical potentials, counted from the elements at 0 K, of −2.41 eV for Na, 0.00 eV for Te and −1.64 eV for O, in equilibrium with elemental Te and solid Na₂TeO₃ from the Materials Project.", "In that growth, with the Fermi level at the conduction-band bottom, the formation energies, in the order in which the acceptors would pin it, are −1.37 eV for the Na vacancy (−), −2.84 eV for Na on Te (3−), −2.71 eV for O on Na (3−), −1.75 eV for interstitial O (2−), −3.45 eV for the Te vacancy (4−), −2.38 eV for the Te vacancy (3−, spin 1/2), −1.31 eV for Na on Te (2−, spin 1/2), −1.18 eV for O on Te (4−), −0.35 eV for O on Te (3−, spin 1/2), −0.20 eV for O on Na (2−, spin 1/2), −0.38 eV for Na on O (4−, spin 1/2), −0.02 eV for interstitial O (−, spin 1/2), 0.22 eV for Te on O (4−), 0.36 eV for Na on O (3−), 0.72 eV for Te on O (3−, spin 1/2), 1.34 eV for Te on O (2−), 1.43 eV for Na on O (2−, spin 1/2), 2.30 eV for O on Te (2−), 1.94 eV for O on Na (−), 2.40 eV for Te on O (−, spin 1/2), 2.41 eV for Na on O (−) and 4.31 eV for O on Te (−, spin 1/2). For a lower form of Te on O (2−) and Te on O (5−) there is only a rough estimate from PBEsol, by which each would pin the Fermi level later. Around the Na vacancy (−), its 7 nearest O (at first 2.36 to 2.79 Å away) move about 0.1 Å outwards.", "HSE06 often falls short in a gap this wide. DD-RSH-CAM, a hybrid whose exact exchange follows the crystal's screening in r²SCAN, puts the band edges 5.4 eV apart, by our DFT code and without spin–orbit coupling. In oxides that is often 0.5 eV or more too wide. With its edges in place of HSE06's, the same defects would give a p-type limit of 1.75 eV and an n-type limit of 1.81 eV. In our tests on four oxides and nitrides, published n-type limits lay within about 0.2 eV of DD-RSH-CAM's, and three p-type ones between the two hybrids'.", "Te on Na (5+) and Te on Na (4+) are left out, since each doesn't hold that charge here, and takes electrons from the valence band or from distant atoms. O on Te (6−) is left out, since it doesn't hold that charge here, and gives electrons to the conduction band or to distant atoms. Whether a defect holds a charge was tested only in PBEsol or r²SCAN, so a state that is left out might be held with the Fermi level between r²SCAN's band edge and HSE06's. A hole or an electron in a wide orbital that is made of a band's own states is taken to move with that band's edge from r²SCAN to HSE06. The formation energies above include that change, which is 0.96 eV for O on Na (3+), 0.48 eV for O on Na (2+, spin 1/2) and 0.96 eV for O on Te (2+)."]}, "run_times": {"this_property": ["Our DFT code, r²SCAN single point (36 atoms, 25 k-points): 34 s on 4 vCPUs (Intel Xeon Platinum 8259CL).", "Our DFT code, HSE06 single point with band energies (36 atoms, 10 k-points, bands at 4 k-points): 4.7 min on 16 vCPUs (Intel Xeon).", "Our DFT code, r²SCAN single point with band energies (36 atoms, 36 k-points, bands at 4 k-points): 36 s on 4 vCPUs (Intel Xeon 6975P-C).", "Our DFT code, r²SCAN DFPT Γ-point phonons, permittivity and Born charges with their ground state (36 atoms, 25 k-points, further k-points of its own for the field's response): 8 s on one H100 GPU.", "pydefect, finite-size charge corrections, 189 runs: 2 to 6 s each on 4 vCPUs, summing to 8.9 min.", "Our DFT code, r²SCAN DFPT permittivity and Born charges with their ground state (36 atoms, 25 k-points, further k-points of its own for the field's response): 6 s on one H100 GPU.", "Our DFT code, RPA@r²SCAN dielectric matrix at one q-point with its ground state (36 atoms, 3 k-points, 2,281 empty bands, 100 eV screening cutoff): 2.5 min on 16 vCPUs (AMD EPYC).", "Our DFT code, DD-RSH-CAM single point (36 atoms, 10 k-points): 2.6 min on 16 vCPUs (AMD EPYC).", "Our DFT code, DD-RSH-CAM's screened stand-in single point with band energies (36 atoms, 10 k-points, bands at 4 k-points): 4.5 min on 16 vCPUs (Intel Xeon).", "Its runs, timed or not, include those on the perfect crystal, and any on an element, but not those behind its hull of competing phases."]}}